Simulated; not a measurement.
{"formula": "Y3IrPd2Sn3", "space_group": "P-62m", "property": "optical response and colour of a metal", "method": {"name": "r²SCAN", "program": "dft", "known_error": "In our tests on 21 metals, its reflectance near 633 nm missed the measured one by 4 percentage points in the median, but by 19 to 28 in copper, TiN and AuAl₂, and in an earlier test by 38 in VN."}, "notes": ["The spectrum is that of independent particles, without local fields or spin–orbit coupling. The free electrons' damping isn't calculated, but taken as 0.1 eV. The transitions between bands are smeared by 0.1 eV, and their lifetimes, which would smooth peaks and dips, are left out.", "A reflectance is a flat surface's at normal incidence, and the colour is that of its mirror reflection in daylight. They and ε are means over polarisations. The film is free-standing and has that mean ε, and the sunlight is AM1.5G. The sphere is far smaller than the wavelength, and a value for a range is a mean over photon energy. The dip is the lowest clear local minimum from 390 to 750 nm, and its place is only rough.", "The lowest plasmon is taken as the first energy at which ε₁ rises through zero with an ε₂ under 2, or under 5 if that zero is sharp. The strongest peak of energy loss can lie far higher. Over 8 eV ε₁ often grazes zero, so the plasmon can be many eV wide, and another zero could have counted. Its energy hasn't been tested against measurement."], "values": {"unscreened_plasma_energy_of_free_electrons_eV": 3.41, "least_unscreened_plasma_energy_over_polarisations_eV": 2.99, "polarisation_of_plasmon_and_onset": "along c", "lowest_plasmon_eV": 14.42, "interband_onset_eV": null, "reflectance_percent": {"450 nm": 42, "550 nm": 47, "633 nm": 46, "650 nm": 45}, "permittivity_at_633_nm": {"ε1": 8.7, "ε2": 17}, "dip_in_reflectance": {"wavelength_nm": 460, "reflectance_percent": 42}, "interband_ε2": {"0.5 eV": 14, "0.75 eV": 8.5, "1 eV": 10, "1.25 eV": 17, "1.5 eV": 25, "2 eV": 17, "3 eV": 18, "5 eV": 8.0}, "colour_CIELAB": {"L*": 74, "a*": -1, "b*": 3, "C*": 3}, "sunlight_absorbed_by_an_opaque_piece_percent": 52, "daylight_through_a_10_nm_film_percent": 26, "width_of_hyperbolic_range_eV": 0.0, "absorption_of_a_small_sphere_in_water_um2_per_um3": {"400 to 700 nm": 12, "700 to 1350 nm": 4.4}, "mean_interband_ε2_from_800_to_2500_nm": 14}, "structure": {"cell": {"a": 7.485, "c": 3.997}, "sites": [["Y", "3f", 0.4019, 0, 0], ["Ir", "1a", 0, 0, 0], ["Pd", "2d", "1/3", "2/3", 0.5], ["Sn", "3g", 0.7441, 0, 0.5]], "relaxed_in": "r²SCAN", "starting_structure": "a calculated one from the Open Quantum Materials Database"}, "ground_state": {"method": "r²SCAN", "program": "dft", "energy_above_hull_meV_per_atom": 0, "magnetic_order": "none"}, "notes_on_the_results": {"notes": ["The free electrons' plasma energy is 3.41 eV (3.0 across c and 4.1 along c). The plasmon is given for light polarised along c, where the crystal conducts best. That polarisation's ε₁ first rises through zero at 0.87 eV, but with an ε₂ of 6.5 that is too damped to count as a plasmon. The lowest zero that is sharp, or has little loss, is the plasmon at 14.42 eV.", "Up to 8 eV, the mean ε₂ of the transitions between bands has local peaks of 25 at 1.5 eV and 19 at 3.1 eV. For light polarised along c, the ε₂ of the transitions between bands is already over 1 at 0.3 eV, the lowest energy that is looked at, so no onset is given. A clear window, in which it stays under 1 just above the plasmon, is looked for only where the plasmon lies under 5 eV.", "At 633 nm, depending on the polarisation, it reflects 47% across c and 42% along c, a contrast of 5 points.", "Between 0.5 and 5 eV, a small sphere of it in water absorbs with its most prominent peak at 0.83 eV, where its cross-section for each volume is 6.4 μm² per μm³ and ε is −3.1 + 6.7i for the polarisation that absorbs most. By 5 eV that cross-section has risen further, to 64. The sphere's plasmon needs ε₁ near −3.5 and a small ε₂.", "From 3.46 eV to 3.99 eV, ε₁ is negative for one polarisation and positive for another, and that is the widest of several such stretches. But to count as hyperbolic it has to be larger in size than ε₂ in both, and no such range is 0.05 eV wide. Within that stretch it comes nearest at 3.88 eV, where ε is 1.8 + 14i across c and −1.6 + 13i along c."]}, "run_times": {"this_property": ["r²SCAN single point with independent-particle optics (9 atoms, 396 k-points, 152 bands, k·p interpolation between the k-points): 95 s on 4 vCPUs (AMD EPYC)."]}}